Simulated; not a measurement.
{"formula": "Si3P4", "space_group": "P-43m", "property": "point defect", "of": {"defect": "V on Si's site"}, "method": {"name": "HSE06 supercell at one k-point, with the atoms held where r²SCAN left them after a search in PBEsol, and corrected for its size", "program": "VASP 6.6.1, with our DFT code for the band gap and the permittivities, and pydefect 0.10.1 for the correction", "known_error": "Twelve levels of V to Ni in five semiconductors, none an oxide or halide, lay 0.2 eV too near the valence band on average and up to 0.75."}, "notes": ["Where V has a partly filled d or f shell, its levels are less sure, since its structures and spins come from semilocal functionals, and a hybrid too can misplace such a shell.", "Only the nearest neighbours are listed, so longer bonds may be left out."], "values": {"host_band_gap_eV": 1.02, "stable_charges": [0, -1], "transition_levels": [{"charges": "0/-1", "above_valence_band_eV": 0.71, "below_conduction_band_eV": 0.31}]}, "structure": {"cell": {"a": 5.083}, "sites": [["Si", "3c", 0, 0.5, 0.5], ["P", "4e", 0.2274, 0.2274, 0.2274]], "relaxed_in": "r²SCAN", "starting_structure": "a calculated one from the Alexandria database"}, "ground_state": {"method": "r²SCAN", "program": "our DFT code", "energy_above_hull_meV_per_atom": 31, "magnetic_order": "none"}, "notes_on_the_results": {"notes": ["Charges from +1 to −1 were calculated, in a supercell of 56 atoms whose images lie 10.2 Å apart. There, at one mean-value k-point, away from Γ, VASP relaxed 16 defect structures with PBEsol, and then, with r²SCAN, the best at each charge that the defect held. A relaxation stops, often at its first step in the second functional, once it is predicted to gain under 4 meV more in the first or 8 meV in the second, and that gain is counted. One that runs out of steps may have up to 50 meV left. The size correction (after Kumagai and Oba) uses a static permittivity of 13.1.", "VASP then ran HSE06 on three of the defect's structures and on the perfect cell, with the atoms held. Those are the states that were stable in r²SCAN or might become so, with any other spin that lay lowest in PBEsol but that neither of the two could hold, and the hybrid hasn't tested any other charge. The valence-band top is the perfect cell's highest level, moved by r²SCAN's step from its k-point to the true top, and the gap of 1.0 eV is HSE06's by our DFT code.", "As the Fermi level rises through the gap, the defect's charge goes from 0 to −1. (0/−1) lies 0.71 eV above the valence-band top and 0.31 eV below the conduction-band bottom. No positive state was found to be stable in the gap.", "Counting from the valence-band top, the study from r²SCAN's energies, in the same gap, has no level in the gap.", "At a charge of 0, with one unpaired electron and 75% of the atoms' spin on one V, it has 4 P at 2.30 Å, where Si had 4 P at 2.27 Å. At a charge of −1, with two unpaired electrons and 88% of the atoms' spin on one V, it has 4 P at 2.36 Å, where Si had 4 P at 2.27 Å.", "The remaining notes are on the crystal's structure and ground state.", "At its size, the gap in r²SCAN is typically 20 to 40% too narrow, by our tests, and can be under half the real one."]}, "run_times": {"this_property": ["Our DFT code, r²SCAN single point (7 atoms, 5×5×5 k-mesh): 3 s on 4 vCPUs (Intel Xeon 6975P-C).", "Our DFT code, HSE06 single point with band energies (7 atoms, 108 k-points, bands at 2 k-points): 15 s on 16 vCPUs (AMD EPYC).", "Our DFT code, r²SCAN single point with band energies (7 atoms, 128 k-points, bands at 4 k-points): 4 s on 4 vCPUs (AMD EPYC).", "Our DFT code, r²SCAN DFPT Γ-point phonons, permittivity and Born charges with their ground state (7 atoms, 500 k-points, 14×14×14 k-mesh for the density and further k-points of its own for the field's response): 45 s on 16 vCPUs (AMD EPYC).", "pydefect, finite-size charge corrections, 18 runs: 2 to 3 s each on 4 vCPUs, summing to 39 s.", "Its runs, timed or not, include those on the perfect crystal, and the semilocal search for the defect's structures."]}}